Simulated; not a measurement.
{"formula": "Ta2O5", "space_group": "Pmmn", "property": "band gap", "method": {"name": "HSE06, without phonons or spin–orbit coupling, but for the values that name the coupling", "program": "dft", "known_error": "In our tests on 25 oxides of early transition metals to which it gave 2 to 4 eV, HSE06 missed the measured gap, mostly an edge of absorption, by 0.4 eV on average, and was usually too wide."}, "notes": ["The change that spin–orbit coupling makes to the gap is from HSE06 made self-consistent with it.", "Coordinates of k are in the reciprocal axes of the conventional cell."], "caution": "The crystal's structure or ground state is in some doubt; see the notes after the results.", "structure": {"origin_choice": 2, "cell": {"a": 3.837, "b": 13.004, "c": 3.876}, "sites": [["Ta", "4e", 0.25, 0.1041, 0.0299], ["O", "2a", 0.25, 0.25, 0.0062], ["O", "4e", 0.25, 0.1008, 0.5095], ["O", "4e", 0.25, 0.5649, 0.9973]], "relaxed_in": "r²SCAN", "starting_structure": "a calculated one from the Materials Project"}, "values": {"band_gap_eV": 3.85, "gap_type": "indirect", "valence_top_at": "zone-boundary point k = (0.5, 0.5, 0.5)", "conduction_bottom_at": "Γ", "least_direct_gap_eV": 4.53, "least_direct_gap_at": "Γ", "band_gap_with_spin_orbit_eV": 3.85, "least_direct_gap_with_spin_orbit_eV": 4.47}, "measured": ["Measured on Ta2O5 (Amm2): band gap 4.0 eV (powder, diffuse reflectance).", "Measured on Ta2O5 (phase not stated): band gap 3.85 eV (crystalline)."], "ground_state": {"method": "r²SCAN", "program": "dft", "energy_above_hull_meV_per_atom": 14, "band_gap_eV": 2.86, "band_gap_with_spin_orbit_eV": 2.85, "magnetic_order": "none"}, "notes_on_the_results": {"notes": ["The remaining notes are on the crystal's structure and ground state.", "The crystal lies 14 meV per atom above another structure of this formula, one built by analogy with a form of Nb₂O₅, in space group C2/c."]}, "run_times": {"this_property": ["HSE06 single point with band energies (14 atoms, 50 k-points, bands at 8 k-points): 11 s on 16 vCPUs (AMD EPYC 9R45).", "HSE06 single point (14 atoms, 18 k-points): 6 s on 16 vCPUs (AMD EPYC).", "HSE06+SOC single point (14 atoms, 18 k-points): 41 s on 16 vCPUs (Intel Xeon).", "Together these used 15 vCPU-minutes."]}}